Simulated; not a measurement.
{"fragment": "Si3H8", "formula": "Si3H8", "face": "tetragonal WSi₂(112)", "about": "Part of a network of reactions for the thermal atomic layer deposition of WSi2 on itself. The slab was cut from the crystal at rev-vdW-DF2's lattice (a = 3.226, c = 7.858 Å), and is 8.4 Å thick, with its lowest 57% of atoms held and Si outermost. In rev-vdW-DF2 it had the lowest surface energy of 19 endings of 9 low-index faces that aren't polar, each in its smallest cell, at chemical potentials midway between those of the film's equilibria with its two neighbouring solids. In rev-vdW-DF2's tests of this slab with Cl, CO and an adatom, a finer k-mesh than the energies' moved an energy of adsorption by up to 0.005 eV (0.3%), a wider cell (where the site was the same) by 0.04 eV (2.4%), and more held layers by 0.09 eV (5.5%), where the percentages are of those energies' mean size. Its outer atoms shift off their symmetric places, in patterns that lie within 0.02 eV a cell of one another. The film is taken to be this form of the crystal, though it may grow in another, or be amorphous.", "method": "Plane-wave PAW DFT. rev-vdW-DF2 made the structures and vibrations, from starts that learned potentials proposed, and r²SCAN+rVV10, optB88-vdW and RPBE are single points on those structures. optB88-vdW is close kin to rev-vdW-DF2, so their agreement shows little, and RPBE has no dispersion, so it binds large fragments too weakly. A star marks what is adsorbed. Each fragment is alone in its cell on a clean face, where a film that grows is crowded and rough. Energies are electronic, with no zero-point energy unless they say so. The slab is W24Si60, with its lowest 48 atoms held, in a cell of 1.24 nm² by 27.5 Å, with a dipole correction. Its k-mesh is 2×2 shifted for structures and 3×3 for energies, which are extrapolated from a Gaussian smearing of 0.2 eV. Each energy had a search for lower electronic states. rev-vdW-DF2's also tested for a magnet, and the other methods have spin only where it found one. Free molecules and solids were relaxed in rev-vdW-DF2 too, in cells and meshes of their own, and each method has one cutoff for them and the slab. Atoms count as bonded within 1.22 times the sum of their covalent radii plus 0.1 Å, and hollows of different stacking aren't told apart. Wavenumbers are with the slab held still, so by the reduced mass the stretch of a bond to one of its atoms is too low, by up to about half where that atom is much the lighter.", "search": "The learned potential PET-MAD relaxed 112 starts, which were made by bringing the free molecule down onto the face, so a form that lies behind a barrier isn't among them. It then tried 64 changes to the lowest. Another learned potential relaxed 144 more starts. DFT relaxed 5 of the proposed structures.", "known_errors": ["Against 9 binding energies of H, O and small molecules on Ru, Rh and Ir, derived from measurements, the mean absolute error was 0.33 eV (29% of the mean size) in rev-vdW-DF2, 0.49 (43%) in r²SCAN+rVV10, 0.33 (29%) in optB88-vdW and 0.29 (25%) in RPBE. In rev-vdW-DF2, all of them were too strong. RPBE's error is mostly that of NH₃ and two alkanes, which it binds too weakly or not at all. In rev-vdW-DF2, 7 differences between them of over 0.2 eV (0.61 on average) were 25% off, and 100% had the right sign. So rev-vdW-DF2 missed our pass mark (0.2 eV and 25%, with differences under 50% off and 85% right in sign). Trends between faces are barely tested. No measured case had a halogen, a precursor or a large ligand, or was on Mo or a compound.", "A random 75 early fragments were searched again, about three times as hard and from another seed. In rev-vdW-DF2 that found a state over 0.1 eV lower (3% of a mean formation energy) in 6 of them, by at most 0.8 eV. The larger ones among them had had about 50 to 65 starts on PET-MAD, where later ones have 112."], "adsorption_energy_eV": {"reaction": "Si3H8(g) → Si3H8*", "rev-vdW-DF2": -0.54, "r²SCAN+rVV10": -0.52, "optB88-vdW": -0.64, "RPBE": 0.28, "range": "0.92 eV, 186% of their mean size (0.12 eV without RPBE)", "signs": "differ, but only by RPBE's"}, "formation_energy_eV": {"reaction": "3 SiH4(g) → Si3H8* + 2 H2(g)", "rev-vdW-DF2": -0.38, "r²SCAN+rVV10": -0.34, "optB88-vdW": -0.44, "RPBE": 0.48, "range": "0.92 eV, 224% of their mean size (0.10 eV without RPBE)", "signs": "differ, but only by RPBE's"}, "desorption": {"about": "Whole, by detailed balance with an ideal gas, assuming that every collision sticks with no barrier, on 15 sites a nm². It may react sooner. The adsorbate's atoms vibrate harmonically on a rigid slab, with imaginary modes and those under 50 cm⁻¹ raised to that, which understates the entropy of what is loosely bound.", "°C": [200, 300, 400], "rev-vdW-DF2_zero_point_change_on_adsorbing_eV": 0.01, "free_energy_of_adsorption_at_10_Pa_eV": {"rev-vdW-DF2": [0.68, 0.92, 1.16], "r²SCAN+rVV10": [0.7, 0.94, 1.18], "optB88-vdW": [0.59, 0.83, 1.07]}, "log10_rate_constant_per_s": {"rev-vdW-DF2": [11.2, 12.0, 12.6], "r²SCAN+rVV10": [11.4, 12.2, 12.7], "optB88-vdW": [10.2, 11.2, 11.8], "range": [1.2, 1.0, 0.9]}, "unbound_at_this_structure_or_too_weakly_bound_for_a_rate_in": ["RPBE"]}, "in_rev-vdW-DF2": {"bonded": "no bond to the slab", "bonds_to_the_slab_Å": "none, and the nearest contact is 3.07 Å", "own_bonds_Å": {"Si1–H2": 1.5, "Si1–H3": 1.5, "Si1–H4": 1.5, "Si1–Si5": 2.35, "Si5–H6": 1.5, "Si5–H7": 1.5, "Si5–Si8": 2.35, "Si8–H9": 1.5, "Si8–H10": 1.5, "Si8–H11": 1.5}, "bader_charge_e": -0.05, "bader_charges_e": {"Si1": 1.91, "Si5": 1.28, "Si8": 1.93}, "work_function_eV": {"clean": 4.63, "with_it": 4.57}, "largest_move_of_a_slab_atom_Å": 0.03, "wavenumbers_cm-1": "31 35 43 56 70 96 100 129 157 323 370 403 416 446 536 557 666 675 832 846 889 893 902 910 915 2108 2114 2119 2125 2126 2136 2140 2147", "structure_Å": "Si1 0.00 0.00 3.35; H2 1.20 0.07 2.46; H3 0.45 0.20 4.76; H4 -0.93 1.12 2.98; Si5 -1.09 -2.07 3.15; H6 -1.85 -2.14 1.86; H7 -2.09 -2.18 4.26; Si8 0.43 -3.86 3.36; H9 0.92 -3.90 4.78; H10 -0.21 -5.17 3.05; H11 1.62 -3.68 2.47"}, "run_times": ["a search for a fragment's poses with the learned potential PET-MAD (95 atoms): 637 s on 16 vCPUs (AMD EPYC).", "relaxations with a learned potential, and not DFT (95 atoms): 21 s on one shared H100.", "rev-vdW-DF2 relaxation of a slab, 6 runs (84 to 95 atoms): 26 to 393 s each on 16 vCPUs (AMD EPYC).", "rev-vdW-DF2 single point on a slab, with a search for lower electronic states, 3 runs (84 to 95 atoms): 15 to 319 s each on 16 vCPUs (AMD EPYC).", "r²SCAN+rVV10 single point on a slab, with a search for lower electronic states, 2 runs (84 to 95 atoms): 90 to 121 s each on 16 vCPUs (AMD EPYC).", "optB88-vdW single point on a slab, with a search for lower electronic states, 2 runs (84 to 95 atoms): 30 to 52 s each on 16 vCPUs (AMD EPYC).", "RPBE single point on a slab, with a search for lower electronic states, 2 runs (84 to 95 atoms): 39 to 43 s each on 16 vCPUs (AMD EPYC, Intel Xeon).", "rev-vdW-DF2 force constants of an adsorbate by finite differences in the DFT code, 2 runs (95 atoms): 429 to 622 s each on 16 vCPUs (AMD EPYC)."]}